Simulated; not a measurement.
{"formula": "ZnInGaO4", "crystal": "ordered InGaZnO4", "space_group": "R3m", "property": "how much a point defect lowers the lattice thermal conductivity", "of": {"defect": "W on Ga's site", "site": "3a (0, 0, 0.4313)", "charge": 3, "unpaired_electrons": 0, "guest's_distance_from_that_site_in_r²SCAN_Å": 0.01, "masses_amu": {"W": 183.8, "Ga": 69.7}, "1e20_per_cm3_as_percent_of_the_atoms": 0.12}, "series": ["Defects on Ga's site in ordered InGaZnO4, at a charge of +3, as scatterers of heat", "W on Ga's site in ordered InGaZnO4, at each charge, as a scatterer of heat", "W on Ga's site in different crystals, at a charge of +3, as a scatterer of heat"], "method": {"programs": "VASP 6.6.1 for the forces, phono3py 4.13 for three-phonon scattering and the Boltzmann equation, FourPhonon 1.3 for four-phonon scattering, and our own scripts for the sum over the three lowest branches, isotope scattering (by Tamura's formula), relaxations, force constants and T-matrix", "steps": ["The defect's spin and starting structure were taken from a separate search of ours in VASP, among several structures. By that search's energies in r²SCAN, set against HSE06's band edges, this is its stable charge for Fermi levels from 0 to 2.15 eV above the valence-band top, in a gap of 3.03 eV.", "It was relaxed in r²SCAN in supercells of 63 and 175 sites, and from r²SCAN's structure in HSE06 and in PBEsol in 63, each at that method's own lattice constants, in a uniform background charge. Its distances and stretching constants are given for the large supercell in r²SCAN, and for the small one in the other two.", "In each of those, force constants were calculated for the guest and its first neighbours, and for any far-moved or spin-bearing atoms and their neighbours, by moves of ±0.02 Å, with symmetry used for equivalent atoms. In r²SCAN's small supercell that was done for the nearest 15 atoms, out to about the second neighbours, and every method takes the outer ones' part from there. HSE06 and PBEsol take the change from the small supercell to the large one from r²SCAN. Further out, to about 9 Å, the change in the force constants comes from the defect's strain and the pure crystal's third-order constants.", "Each phonon's rate of scattering is the T-matrix's, which holds to all orders for one defect in an endless crystal (after Mingo and others, 2010). It's averaged over the defect's orientations, multiplied by the concentration, and added to the phonon's other rates. A rate that is given for a frequency is a weighted mean over the phonons within about 12% of it, each scaled to it as the fourth power (or within about 20% and as the square, for the pure crystal's). So near a sharp resonance it can be far from the rate at that very frequency. Mass and bonds interfere, so their separate parts don't add up to the whole. A resonance here is a frequency at which one scattering channel's phase shift rises through an odd multiple of π/2, where that channel scatters as strongly as it can. It may be sharp or very broad, and is counted only if the shift goes on by at least 0.1π before it falls back. The shifts are found with the crystal's spectrum smoothed over about 0.2% of its highest frequency, so a resonance that needs a sharper feature of that spectrum, such as a flat band's edge, isn't counted. In 200 tests on coarser grids of frequencies and wavevectors, 96% gave the same result within 3%. In the others the lowest resonance moved by up to 60%, or was found on only one grid.", "The pure crystal was relaxed in each method, at 0 K and with no thermal expansion. HSE06's was relaxed in r²SCAN with the hybrid's change in the forces and stress added, as found in a supercell of 63 atoms.", "Its harmonic force constants come from moving each atom by ±0.02 Å, in r²SCAN in a supercell of 224 atoms. HSE06's and PBEsol's are those, plus the method's own difference from r²SCAN in 63 atoms. Each supercell has one k-point, away from Γ, and a cutoff of 420 eV. The dipoles' long-range part has VASP's Born charges in PBEsol, and the electronic permittivity in r²SCAN from our DFT code. It's multiplied by 1.07 in HSE06 and 0.89 in PBEsol, as fitted to their distant force constants.", "Its third- and fourth-order constants were fitted to the forces in small, randomly shaken supercells, in r²SCAN and in PBEsol. HSE06 has no fit of its own. It takes r²SCAN's, with the third order multiplied by 0.97, the ratio of the two methods' cubic forces in one shaken supercell.", "The conductivity is the lattice's alone, with three-phonon, four-phonon and natural isotope scattering, and is a mean over directions unless one is named. Relaxation times were summed over a mesh of 4,761 wavevectors, except in the three lowest branches, which our own script summed over 6,000 distinct ones that crowd towards Γ. There the three- and four-phonon rates are interpolated, with the three-phonon ones near Γ calculated on meshes two and four times as fine. For longer waves than were calculated, both are taken to fall as the square of the frequency. What the full solution of the Boltzmann equation adds to the relaxation times' result was taken from a mesh of 729 wavevectors, and the tunnelling between branches was added."], "known_error": "This method missed our pass mark against measurements at 300 K. For 11 impurities that give few free carriers, r²SCAN's added thermal resistivity is typically off by a factor of 1.6, either way, where the mark was 1.5. The worst three are off by 2.5 to 3, and the conductivity itself typically by 22%. Of 21 pairs of their samples that differ clearly, 15 are in the right order. A twelfth impurity gave no result. No oxide is in that check. It's much worse for dopants that give free carriers. For five in Si, 3C-SiC and GaN, the measured added resistivity is typically four times r²SCAN's, and can be far more, probably because the carriers' own scattering is left out. So these values aren't those of a crystal with that many free carriers. The change in the force constants is cut off beyond the nearest atoms, in every method alike. Against r²SCAN's own forces for a frozen sound wave, on ten dopants, that put the bonds' part of the scattering off by about 10% in the middle of the acoustic band, and by a typical factor of 1.5 (2.7 at worst) at the lowest frequencies tested, either way. Against published calculations of 12 defects, r²SCAN's added resistivity is within 40% for nine. For three shallow dopants it's about two to four times smaller than theirs, which we haven't explained."}, "results": {"r²SCAN": {"mean_conductivity_at_300_K_without_free_carriers_W_per_m_K": {"pure": 24.6, "1e17 per cm³": 24.6, "1e18 per cm³": 24.5, "1e19 per cm³": 23.4, "1e20 per cm³": 17.9, "1e21 per cm³": 9.47}, "defects_per_cm3_that_lower_it_by": {"a tenth": 2.3e+19, "half": 4.3e+20}, "with_1e20_defects_per_cm3": {"fall_at_300_K_percent": 27, "added_thermal_resistivity_at_300_K_m_K_per_kW": 15, "conductivity_at_300_K_with_part_of_the_scattering_W_per_m_K": {"the change of mass alone": 21.5, "the change of the bonds alone": 19.9}, "other_conductivities_W_per_m_K": {"across c, at 300 K": {"pure": 27.8, "with_defects": 19.5}, "along c, at 300 K": {"pure": 18.2, "with_defects": 14.9}, "at 200 K": {"pure": 43.5, "with_defects": 27.7}, "at 400 K": {"pure": 17.2, "with_defects": 13.5}, "at 600 K": {"pure": 10.6, "with_defects": 9.0}, "with boundaries that limit free paths to 20 nm, at 300 K": {"pure": 5.76, "with_defects": 4.46}, "with boundaries that limit free paths to 100 nm, at 300 K": {"pure": 10.4, "with_defects": 7.16}, "with boundaries that limit free paths to 1000 nm, at 300 K": {"pure": 17.0, "with_defects": 11.3}}, "below_which_half_of_the_heat_is_carried_by_relaxation_times_at_300_K": {"frequency_THz": {"pure": 1.7}, "free_path_nm": {"pure": 180}}, "mean_scattering_rates_of_phonons_at_300_K_per_ns": {"0.5 THz": {"by_the_defects": 0.043, "by_their_mass_alone": 0.016, "by_their_bonds_alone": 0.025, "in_the_pure_crystal": 1.8}, "1 THz": {"by_the_defects": 0.8, "by_their_mass_alone": 0.3, "by_their_bonds_alone": 0.37, "in_the_pure_crystal": 8.0}, "1.5 THz": {"by_the_defects": 5.8, "by_their_mass_alone": 2.1, "by_their_bonds_alone": 1.9, "in_the_pure_crystal": 21}, "2 THz": {"by_the_defects": 32, "by_their_mass_alone": 7.1, "by_their_bonds_alone": 7.8, "in_the_pure_crystal": 37}, "3 THz": {"by_the_defects": 78, "by_their_mass_alone": 15, "by_their_bonds_alone": 70, "in_the_pure_crystal": 130}, "4 THz": {"by_the_defects": 84, "by_their_mass_alone": 43, "by_their_bonds_alone": 90, "in_the_pure_crystal": 170}}}, "lowest_resonance": {"frequency_THz": 2.5}, "the_guest's_neighbours": [{"to": "3 O", "distance_Å": 1.83, "stretching_constant_eV_per_Å2": 25.8}, {"to": "2 O", "distance_Å": 1.92, "stretching_constant_eV_per_Å2": 12.2}], "Ga's_neighbours_in_the_pure_crystal": [{"to": "3 O", "distance_Å": 1.92, "stretching_constant_eV_per_Å2": 7.7}, {"to": "1 O", "distance_Å": 1.95, "stretching_constant_eV_per_Å2": 5.6}, {"to": "1 O", "distance_Å": 1.97, "stretching_constant_eV_per_Å2": 5.3}], "principal_stiffnesses_against_moving_that_atom_alone_eV_per_Å2": {"W": [39.7, 56.0, 56.0], "Ga in the pure crystal": [17.6, 20.7, 20.7]}}, "HSE06": {"mean_conductivity_at_300_K_without_free_carriers_W_per_m_K": {"pure": 25.5, "1e17 per cm³": 25.5, "1e18 per cm³": 25.3, "1e19 per cm³": 24.2, "1e20 per cm³": 18.4, "1e21 per cm³": 9.72}, "defects_per_cm3_that_lower_it_by": {"a tenth": 2.2e+19, "half": 4.2e+20}, "with_1e20_defects_per_cm3": {"fall_at_300_K_percent": 28, "added_thermal_resistivity_at_300_K_m_K_per_kW": 15, "conductivity_at_300_K_with_part_of_the_scattering_W_per_m_K": {"the change of mass alone": 22.1, "the change of the bonds alone": 20.4}, "other_conductivities_W_per_m_K": {"across c, at 300 K": {"pure": 28.7, "with_defects": 19.8}, "along c, at 300 K": {"pure": 19.1, "with_defects": 15.5}, "at 200 K": {"pure": 44.8, "with_defects": 28.1}, "at 400 K": {"pure": 17.8, "with_defects": 13.8}, "at 600 K": {"pure": 11.0, "with_defects": 9.26}, "with boundaries that limit free paths to 20 nm, at 300 K": {"pure": 5.88, "with_defects": 4.51}, "with boundaries that limit free paths to 100 nm, at 300 K": {"pure": 10.7, "with_defects": 7.25}, "with boundaries that limit free paths to 1000 nm, at 300 K": {"pure": 17.4, "with_defects": 11.4}}, "below_which_half_of_the_heat_is_carried_by_relaxation_times_at_300_K": {"frequency_THz": {"pure": 1.7}, "free_path_nm": {"pure": 180}}, "mean_scattering_rates_of_phonons_at_300_K_per_ns": {"0.5 THz": {"by_the_defects": 0.046, "by_their_mass_alone": 0.015, "by_their_bonds_alone": 0.029, "in_the_pure_crystal": 1.7}, "1 THz": {"by_the_defects": 0.79, "by_their_mass_alone": 0.28, "by_their_bonds_alone": 0.41, "in_the_pure_crystal": 8.2}, "1.5 THz": {"by_the_defects": 5.3, "by_their_mass_alone": 1.9, "by_their_bonds_alone": 2.0, "in_the_pure_crystal": 20}, "2 THz": {"by_the_defects": 26, "by_their_mass_alone": 6.6, "by_their_bonds_alone": 7.1, "in_the_pure_crystal": 35}, "3 THz": {"by_the_defects": 70, "by_their_mass_alone": 13, "by_their_bonds_alone": 61, "in_the_pure_crystal": 120}, "4 THz": {"by_the_defects": 91, "by_their_mass_alone": 45, "by_their_bonds_alone": 96, "in_the_pure_crystal": 170}}}, "lowest_resonance": {"frequency_THz": 3.0}, "the_guest's_neighbours": [{"to": "3 O", "distance_Å": 1.82, "stretching_constant_eV_per_Å2": 27.1}, {"to": "2 O", "distance_Å": 1.91, "stretching_constant_eV_per_Å2": 12.5}], "Ga's_neighbours_in_the_pure_crystal": [{"to": "3 O", "distance_Å": 1.91, "stretching_constant_eV_per_Å2": 7.0}, {"to": "2 O", "distance_Å": 1.96, "stretching_constant_eV_per_Å2": 4.8}], "principal_stiffnesses_against_moving_that_atom_alone_eV_per_Å2": {"W": [41.6, 59.0, 59.0], "Ga in the pure crystal": [17.0, 20.2, 20.2]}}, "PBEsol": {"mean_conductivity_at_300_K_without_free_carriers_W_per_m_K": {"pure": 23.3, "1e17 per cm³": 23.3, "1e18 per cm³": 23.2, "1e19 per cm³": 22.2, "1e20 per cm³": 17.1, "1e21 per cm³": 9.05}, "defects_per_cm3_that_lower_it_by": {"a tenth": 2.3e+19, "half": 4.5e+20}, "with_1e20_defects_per_cm3": {"fall_at_300_K_percent": 27, "added_thermal_resistivity_at_300_K_m_K_per_kW": 16, "conductivity_at_300_K_with_part_of_the_scattering_W_per_m_K": {"the change of mass alone": 20.4, "the change of the bonds alone": 18.9}, "other_conductivities_W_per_m_K": {"across c, at 300 K": {"pure": 26.2, "with_defects": 18.5}, "along c, at 300 K": {"pure": 17.5, "with_defects": 14.3}, "at 200 K": {"pure": 41.0, "with_defects": 26.3}, "at 400 K": {"pure": 16.3, "with_defects": 12.8}, "at 600 K": {"pure": 10.2, "with_defects": 8.65}, "with boundaries that limit free paths to 20 nm, at 300 K": {"pure": 5.48, "with_defects": 4.24}, "with boundaries that limit free paths to 100 nm, at 300 K": {"pure": 9.81, "with_defects": 6.79}, "with boundaries that limit free paths to 1000 nm, at 300 K": {"pure": 16.0, "with_defects": 10.8}}, "below_which_half_of_the_heat_is_carried_by_relaxation_times_at_300_K": {"frequency_THz": {"pure": 1.6}, "free_path_nm": {"pure": 190}}, "mean_scattering_rates_of_phonons_at_300_K_per_ns": {"0.5 THz": {"by_the_defects": 0.052, "by_their_mass_alone": 0.018, "by_their_bonds_alone": 0.032, "in_the_pure_crystal": 1.9}, "1 THz": {"by_the_defects": 0.91, "by_their_mass_alone": 0.33, "by_their_bonds_alone": 0.44, "in_the_pure_crystal": 8.4}, "1.5 THz": {"by_the_defects": 6.4, "by_their_mass_alone": 2.3, "by_their_bonds_alone": 2.2, "in_the_pure_crystal": 22}, "2 THz": {"by_the_defects": 38, "by_their_mass_alone": 8.1, "by_their_bonds_alone": 9.4, "in_the_pure_crystal": 40}, "3 THz": {"by_the_defects": 87, "by_their_mass_alone": 23, "by_their_bonds_alone": 77, "in_the_pure_crystal": 120}, "4 THz": {"by_the_defects": 84, "by_their_mass_alone": 37, "by_their_bonds_alone": 92, "in_the_pure_crystal": 190}}}, "lowest_resonance": {"frequency_THz": 2.4}, "the_guest's_neighbours": [{"to": "3 O", "distance_Å": 1.83, "stretching_constant_eV_per_Å2": 25.5}, {"to": "2 O", "distance_Å": 1.92, "stretching_constant_eV_per_Å2": 12.3}], "Ga's_neighbours_in_the_pure_crystal": [{"to": "3 O", "distance_Å": 1.91, "stretching_constant_eV_per_Å2": 6.9}, {"to": "1 O", "distance_Å": 1.96, "stretching_constant_eV_per_Å2": 5.1}, {"to": "1 O", "distance_Å": 1.97, "stretching_constant_eV_per_Å2": 4.8}], "principal_stiffnesses_against_moving_that_atom_alone_eV_per_Å2": {"W": [38.9, 54.1, 54.1], "Ga in the pure crystal": [16.3, 19.0, 19.0]}}}, "agreement": "At 300 K, 1e20 of these defects per cm³ lower the mean conductivity by 27% in r²SCAN, 28% in HSE06 and 27% in PBEsol. So the methods agree closely on the added resistivity, whose largest value is 1.03 times the smallest. Beside that of the Ga that it replaces, the guest's mean stiffness is 157% higher in r²SCAN, 178% higher in HSE06 and 171% higher in PBEsol. In every method the change of the bonds alone scatters more than that of mass. The lowest resonance is at 2.5 THz in r²SCAN, 3.0 THz in HSE06 and 2.4 THz in PBEsol.", "structure": {"host": {"cell_in_Å": {"r²SCAN": {"a": 3.317, "c": 25.809}, "HSE06": {"a": 3.313, "c": 25.837}, "PBEsol": {"a": 3.317, "c": 25.791}}, "sites_in_r²SCAN": [["Zn", "3a", 0.0, 0.0, -0.0004], ["In", "3a", 0.0, 0.0, 0.2153], ["Ga", "3a", 0.0, 0.0, 0.4313], ["O", "3a", 0.0, 0.0, 0.0973], ["O", "3a", 0.0, 0.0, 0.3548], ["O", "3a", 0.0, 0.0, 0.507], ["O", "3a", 0.0, 0.0, 0.9232]], "starting_structure": "a calculated one from the Materials Project"}, "the_guest's_place_in_r²SCAN_as_fractions_of_the_cell": [0.0, 0.0, 0.432], "nearby_atoms_in_r²SCAN_in_Å_from_the_guest_with_x_along_a_and_y_in_the_plane_of_a_and_b": [["W", 0.0, 0.0, 0.0], ["O", -1.58, 0.91, 0.01], ["O", 0.0, -1.83, 0.0], ["O", 1.58, 0.91, 0.01], ["O", 0.0, 0.0, 1.91], ["O", 0.0, 0.0, -1.92], ["Zn", -1.76, 1.02, -2.64], ["Zn", 0.0, -2.03, -2.64], ["Zn", 1.76, 1.02, -2.64], ["Ga", 1.76, -2.94, 0.02], ["Ga", 1.67, 2.99, 0.02], ["Ga", -1.67, 2.99, 0.02], ["Ga", 3.43, -0.05, 0.02], ["Ga", -3.43, -0.05, 0.02], ["Ga", -1.76, -2.94, 0.02]]}, "notes": {"on all the methods": ["These values are for this defect alone, spread at random, with no clusters or precipitates. The higher concentrations may be far more than the crystal can dissolve.", "A charged defect comes with free carriers or with other defects that balance its charge, and their own scattering is left out, as is any heat that carriers conduct. For a shallow dopant, the free carriers can scatter more than the dopant does.", "The charge's pull on the ions is included only within the supercell. In 16 tests in r²SCAN, carrying it on to 11 Å by Coulomb's law typically raised the added resistivity by about 10% (from −4 to +21%), so it's probably a little low here, unless other charges screen that pull. The rates at the lowest frequencies typically rose by half, and at most nearly threefold, while some others fell. In 56 more tests it moved the lowest resonance by over 10% in about a tenth, and at most by a factor of two.", "In r²SCAN the defect has less symmetry in the small supercell than in the large one. So where HSE06 and PBEsol split neighbours or stiffnesses that are alike in r²SCAN, that's probably their small supercell's doing.", "Spin–orbit coupling is left out.", "In r²SCAN, the added resistivity at 1e20 per cm³ changes by under 0.1% without the finest mesh of wavevectors, by relaxation times, and by 2% if the second neighbours' own force constants come from the strain alone.", "The real material's atoms are disordered, which scatters phonons strongly. This ordered model conducts much better, so a defect lowers its conductivity by a larger share.", "The pure crystal's own force constants and scattering rates were calculated once beforehand, in 1,491 core-hours, which the runs below leave out.", "VASP prints its BRMIX warning once in a charged cell's first, rough run, since that starts from neutral atoms' density. That one is harmless."]}, "run_times": ["r²SCAN relaxation in VASP (63 atoms): 1,069 s on 16 vCPUs (Intel Xeon).", "r²SCAN force constants in VASP, 2 runs (63 atoms): 2,966 to 3,279 s each on 16 vCPUs (AMD EPYC).", "the change in the force constants, and the supercell's stability, 4 runs: 1 to 2 s each on 4 vCPUs (AMD EPYC, Intel Xeon).", "r²SCAN relaxation in VASP, 2 runs (175 atoms): 1,081 to 2,370 s each on 32 vCPUs (AMD EPYC, Intel Xeon).", "r²SCAN force constants in VASP, 4 runs (175 atoms): 1,949 to 4,330 s each on 32 vCPUs (AMD EPYC, Intel Xeon).", "the T-matrix, and the Boltzmann equation in phono3py, 3 runs: 172 to 332 s each on 16 vCPUs (AMD EPYC).", "the scattering's phase shifts, for any resonances, 3 runs: 70 to 93 s each on 16 vCPUs (Intel Xeon).", "HSE06 relaxation in VASP (63 atoms): 979 s on 16 vCPUs (Intel Xeon).", "HSE06 force constants in VASP, 5 runs (63 atoms): 1,502 to 2,778 s each on 16 vCPUs (AMD EPYC, Intel Xeon).", "PBEsol relaxation in VASP (63 atoms): 304 s on 16 vCPUs (AMD EPYC).", "PBEsol force constants in VASP (63 atoms): 1,702 s on 16 vCPUs (AMD EPYC)."]}